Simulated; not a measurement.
{"formula": "ZrCuSiP", "space_group": "P4/nmm", "property": "dilute substitutional solute", "of": {"solute": "Ga"}, "method": {"name": "r²SCAN supercell, relaxed in a fixed cell and corrected for its strain", "program": "our DFT code", "known_error": "In pure non-magnetic metals, plain r²SCAN missed 22 measured heats of solution by 0.13 eV on average and up to 0.5, 32 changes of volume by 0.6 Å³ and up to 3.8, with transition metals' the worst, and 18 bindings with a vacancy by 0.07 eV and up to 0.2, and all three heats at saturation were 0.3 to 0.7 eV too high; no compound was checked."}, "notes": ["One atom of Ga took the place of one of Si or P or Cu or Zr in a supercell of 64 atoms that repeats every 10.1 Å, and the atoms were relaxed in the fixed cell. Each of four unlike sites was calculated."], "values": {"replaces": "Si", "heat_of_solution_from_its_element_eV": 0.2, "chemical_potential_of_the_replaced_atom_for_that_heat_from_its_element_eV": 0.0, "heat_of_solution_at_saturation_eV": 0.45, "change_of_volume_Å3_per_solute_atom": 1.7}, "structure": {"origin_choice": 2, "cell": {"a": 3.578, "c": 9.511}, "sites": [["Zr", "2c", 0.25, 0.25, 0.2713], ["Cu", "2a", 0.75, 0.25, 0], ["Si", "2b", 0.75, 0.25, 0.5], ["P", "2c", 0.25, 0.25, 0.831]], "relaxed_in": "r²SCAN", "starting_structure": "a calculated one from the Materials Project"}, "ground_state": {"method": "r²SCAN", "program": "our DFT code", "energy_above_hull_meV_per_atom": 18, "magnetic_order": "none"}, "repeats": [{"of": "a solute", "report": ["Ga as a solute, by VASP in r²SCAN, with the atoms where our DFT code left them, and our DFT code's values in brackets: its heat of solution is 0.19 eV (0.20), its heat at saturation is 0.43 eV (0.45) and it changes the volume by 1.6 Å³ (1.7).", "Only the sites that gave those values were repeated. The repeat keeps the first calculation's atoms and supercell, so it doesn't show whether a lower form was missed, or test the supercell's size. It takes the first calculation's corrections for finer k-points and for the cell's swelling, its bulk modulus, and its chemical potentials as counted from the elements."], "run_times": {"this_calculation": ["Our DFT code, r²SCAN single point (8 atoms, 128 k-points): 4 s on 4 vCPUs (AMD EPYC)."]}}], "notes_on_the_results": {"notes": ["Its heat of solution on Si is 0.20 eV, counted from α-Ga (space group Cmce). That is for the growth of the host that favours the solute most, with a chemical potential, counted from the element at 0 K, of 0.00 eV for Si, in equilibrium with elemental Si. The heat would be 0.76 eV on P, 1.66 eV on Cu and 2.48 eV on Zr, in the growth that favours each. So those differences needn't be site preferences. The Ga prefers the site of Si to that of P by 0.80 eV where the host is grown poorest in Si or Cu or Zr, and the site of Si to that of P by 0.55 eV where it is poorest in P. At saturation the heat on Si is 0.45 eV, with chemical potentials, counted from the elements at 0 K, of −0.24 eV for Ga and 0.00 eV for Si, in equilibrium with elemental Si, solid Cu₄Si from our own calculations, solid ZrP from the Materials Project, solid GaP from the Materials Project and solid ZrCu₄Si₂ from Alexandria. That heat depends on how stable solid Cu₄Si and solid ZrCu₄Si₂ really are, for which only a predicted structure was used. The higher the heat at saturation, the less dissolves.", "With the Ga on Si, relaxing moves the nearest atoms: 4 Si by 0.01 Å outwards; 4 Zr by 0.04 Å outwards. The Ga stays on the site, and as nearest neighbours has 4 Si at 2.54 Å and 4 Zr at 2.85 Å. By the cell's stress and the host's bulk modulus, each atom of Ga would swell the crystal by 1.7 Å³, or 11% of a mean atom's volume. This state has no moments, and no run started with one on the solute.", "On P the Ga would change the volume by +2.3 Å³, and has 4 Cu at 2.47 Å and 4 Zr at 2.73 Å. On Cu it would change the volume by +4.3 Å³, and has 4 P at 2.46 Å and 4 Cu at 2.53 Å. On Zr it would change the volume by +2.5 Å³, and has 4 Si at 2.58 Å, 4 P at 2.89 Å and 4 Cu at 3.49 Å.", "No site between the atoms was calculated. Each cell was relaxed again after the Ga had been pushed 0.3 Å off its place, so that no symmetry could hold it. That gained no more than 0.02 eV. A lower form may still have been missed. Zero-point motion and the entropy of vibrations are left out."]}, "run_times": {"this_property": ["Our DFT code, r²SCAN single point, 3 runs (8 atoms, 1,176 k-points): 15 to 17 s each on 4 vCPUs (AMD EPYC), summing to 47 s.", "Our DFT code, r²SCAN single point, 8 runs (64 atoms): from 30 s (16 k-points, spin-polarised) to 1.8 min (147 k-points) on 16 vCPUs (AMD EPYC), summing to 7.5 min.", "Our DFT code, r²SCAN relaxation in a fixed cell, 12 runs (64 atoms, 16 k-points): from 21 s to 57 s (both of those: 5 steps) on 16 vCPUs (AMD EPYC), summing to 7.0 min.", "Its runs, timed or not, include those on the perfect crystal, but not any shared ones behind its elements' energies and its competing phases."]}}